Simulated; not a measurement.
{"formula": "RbUO3", "space_group": "Pm-3m", "property": "orbital make-up of the electronic states", "method": {"name": "r²SCAN+U (U = 1 eV on uranium), with Löwdin's projections of the states", "program": "dft", "known_error": "We haven't tested it with a U on an f shell, and without a U another choice of orbitals often changes a share by 10 to 60% of itself, and typically moves a centre by 0.1 eV, or by 0.3 for an early metal's d and 0.7 for a metal's p."}, "notes": ["The DFT code projects the states on free atoms' orbitals, made orthogonal by Löwdin's method, and our own script averages over energy, so counts and shares are approximate.", "A shell's centre is the mean energy of the middle 80% of its filled states, over all its element's atoms, and its marks are the means around their 10% and 90% points. Its count includes its share of the bonds, so a formally empty shell has one too.", "What a shell has below the lowest energy that is counted, as in the 2s bands of N, O and F, is left out, so its count can be short.", "Energies are from the valence-band top, and states are counted down to −12 eV, or −17 for Rb 4p. A shell may have gaps between its marks, so its centre is a mean and needn't be a level. Weight in a distant band can pull a mark far out, and the centre too.", "The U lowers the filled states of the shell that it acts on and raises the empty ones, so these figures depend on its size.", "In reality the 5f states of U are much changed by spin–orbit coupling and by correlation, which are left out, so their figures are only a rough guide.", "The shares of the highest filled and the lowest empty state are means over any states that are degenerate with them. Those within 0.3 eV can differ, since a flatter band nearby can outweigh that state.", "The rest of the states lies in shells that aren't named, such as most elements' outer s, or in no orbital, as between the atoms. Most metals' empty p shells aren't projected on, so their neighbours' counts and shares take in part of that weight.", "The d shell of U is wide enough to take in part of the neighbours' states, so its weight in the filled states can be too high.", "These states are calculated without spin–orbit coupling, which would split Rb 4p.", "The remaining notes are on the crystal's structure and ground state.", "The ground state's moments on uranium are the spins alone, without the orbital moments that spin–orbit coupling brings. The real moments on uranium, and their order, may be quite different, or they may vanish.", "In our tests on UO₂, CeO₂ and CeF₃, the gap in r²SCAN+U was about 1 to 3 eV too narrow (against the measured gaps in Chen and Kaltsoyannis, J. Phys. Chem. C 126, 11426, 2022; Lukens et al., Chemical Science, 2023; and Itoh et al., Journal of Luminescence, 2009).", "With spin–orbit coupling a gap in r²SCAN+U is usually too narrow, so it needn't be nearer the real one than the gap without.", "r²SCAN+U can choose the wrong magnetic order, or give one to a crystal that really has none."], "caution": "The crystal's structure or ground state is in some doubt; see the notes after the results.", "structure": {"cell": {"a": 4.336}, "sites": [["Rb", "1a", 0, 0, 0], ["U", "1b", 0.5, 0.5, 0.5], ["O", "3c", 0, 0.5, 0.5]], "relaxed_in": "r²SCAN+U (U = 1 eV on uranium)", "starting_structure": "a measured one from the Crystallography Open Database"}, "values": {"filled_shells": {"Rb 4p": {"electrons_per_atom": 5.9, "centre_eV": -9.67, "lower_mark_eV": -9.8, "upper_mark_eV": -9.3}, "U 6d": {"electrons_per_atom": 1.6, "centre_eV": -3.56, "lower_mark_eV": -6.0, "upper_mark_eV": -2.6}, "U 5f": {"electrons_per_atom": 2.5, "centre_eV": -1.42, "lower_mark_eV": -3.2, "upper_mark_eV": 0.0}, "O 2p": {"electrons_per_atom": 4.7, "centre_eV": -2.58, "lower_mark_eV": -4.1, "upper_mark_eV": -1.4}}, "shares_within_0.3_eV_of_the_valence_band_top_percent": {"U 5f": 99, "the rest": 1}, "shares_within_0.3_eV_of_the_conduction_band_bottom_percent": {"U 5f": 93, "O 2p": 3, "U 6d": 1, "the rest": 3}, "shares_of_the_highest_filled_state_percent": {"U 5f": 99, "the rest": 1}, "shares_of_the_lowest_empty_state_percent": {"U 5f": 91, "O 2p": 2, "the rest": 7}}, "ground_state": {"method": "r²SCAN+U", "program": "dft", "energy_above_hull_meV_per_atom": 0, "magnetic_order": "antiferromagnetic"}, "notes_on_the_results": {"notes": ["The highest energy at which Rb 4p holds most of the states is −9.51 eV, and the next band begins 4.50 eV above that.", "The remaining notes are on the crystal's structure and ground state.", "The electrons with a U may settle in several states, and this is the lowest that a search found in this cell."]}, "run_times": {"this_property": ["r²SCAN+U single point with density of states (10 atoms, 5×5×5 k-mesh, 11×11×11 k-mesh for the density of states, spin-polarised): 15 s on 16 vCPUs (AMD EPYC)."]}}